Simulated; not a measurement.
{"formula": "HoCoO3", "space_group": "Pnma", "property": "relaxed structure and ground state", "method": {"name": "r²SCAN", "program": "VASP 6.6.1", "in_general": "The crystal is relaxed with density functional theory in VASP, a plane-wave PAW code, using r²SCAN, a meta-GGA functional, with spin. DFT starts from a learned potential's guess (PET-MAD or PET-OMat) where that lies near the starting structure, and from the starting structure too where the guess goes far. A few collinear magnetic orders are tried wherever a moment survives, and the relaxation keeps the starting symmetry unless such an order lowers it. All this is at 0 K, for perfectly ordered crystals, without zero-point energy, spin–orbit coupling, a Hubbard U or long-range dispersion forces. VASP gives the energies, forces and stresses, and our own optimiser moves the atoms and the cell, with the stress corrected for the finite cutoff.", "caveats": ["Holding 4f in the core leaves false steps in formation energy. Beyond La's own error against measurement, our sesquioxides in plain r²SCAN are bound too weakly by 0.4 eV for each Pr, 0.2 for Nd and 0.1 for Sm, Gd or Lu, and too strongly by 0.1 for Tb to Er and 0.25 for Tm.", "The steps are smaller in halides and alloys. The energy above competing phases mostly cancels these steps. A frozen 4f shell overstates the lanthanides' contraction. In our r²SCAN tests against measured cells, insulators' volumes were typically 2% too large with Pr or Nd and 1 to 2% too small with Dy to Tm, against 0.5% too large with Y, La or Lu.", "Our PAW files hold the 4f electrons of Ho in the core, as those of a trivalent ion, so its 4f moments and levels are left out unless a method treats that shell by name."]}, "notes": ["Ho is calculated as trivalent, with its 4f electrons held in the core, so their moment and levels are left out.", "Holding 4f in the core leaves false steps in formation energy. Beyond La's own error against measurement, our sesquioxides in plain r²SCAN are bound too weakly by 0.4 eV for each Pr, 0.2 for Nd and 0.1 for Sm, Gd or Lu, and too strongly by 0.1 for Tb to Er and 0.25 for Tm. The steps are smaller in halides and alloys. The energy above competing phases mostly cancels these steps. A frozen 4f shell overstates the lanthanides' contraction. In our r²SCAN tests against measured cells, insulators' volumes were typically 2% too large with Pr or Nd and 1 to 2% too small with Dy to Tm, against 0.5% too large with Y, La or Lu."], "values": {"volume_Å3_per_atom": 10.12, "density_g_per_cm3": 8.93, "band_gap_eV": 1.06, "least_direct_gap_eV": 1.06, "magnetic_order_without_4f_moments": "none"}, "structure": {"cell": {"a": 5.41, "b": 7.334, "c": 5.1}, "sites": [["Ho", "4c", 0.0722, 0.25, 0.4801], ["Co", "4a", 0, 0, 0], ["O", "4c", 0.4719, 0.25, 0.601], ["O", "8d", 0.1987, 0.5506, 0.6926]], "relaxed_in": "r²SCAN", "starting_structure": "a measured one from the Crystallography Open Database", "before_relaxation": {"space_group": "Pnma", "cell": {"a": 5.416, "b": 7.375, "c": 5.144}, "sites": [["Ho", "4c", 0.068, 0.25, 0.482], ["Co", "4a", 0, 0, 0], ["O", "4c", 0.4747, 0.25, 0.5957], ["O", "8d", 0.1999, 0.5485, 0.6952]]}}, "measured": ["Measured at an unlisted temperature: a = 5.416 Å, b = 7.375 Å and c = 5.144 Å (Alonso et al., Journal of Materials Chemistry 16, 1555, 2006; COD 7221402). The relaxed volume is 1.5% smaller. In the measured cell, the relaxed fractional coordinates put every atom within 0.04 Å of its measured place."], "notes_on_the_results": {"notes": ["Relaxed HoCoO₃: space group Pnma, 20 atoms in the primitive cell, 10.12 Å³ per atom, 8.93 g/cm³", "Neighbours: Ho has 8 O at 2.20 to 2.55 Å [1 more O at 3.01 Å]. Co has 6 O (2 at 1.91 and 4 at 1.94 Å) [CoO₆ octahedron]. O1 has 2 Co at 1.91 Å (147° apart) and 2 Ho at 2.20 and 2.25 Å. O2 has 2 Co at 1.94 Å (147° apart) and 3 Ho (1 at 2.25, 1 at 2.41 and 1 at 2.55 Å). The shortest Ho–Co distance is 2.95 Å, Ho–Ho 3.58 Å and Co–Co 3.67 Å.", "Formation energy: −2.642 eV per atom, from hcp Ho (space group P6_3/mmc; taken without spin, though weak 5d moments would lower it by about 20 meV per atom), ferromagnetic fcc Co (space group Fm-3m, lower in r²SCAN than its usual form) and O₂ molecules.", "Magnetism: no moments. Ho's 4f moment is left out, since its 4f electrons are held in the core.", "This is the lowest state found from 31 collinear starts. On one structure close to the final one, rougher runs with fewer k-points give the states these energies in meV per Co, by the share of Co–Co pairs that are opposed: parallel (1.8 μB on Co), 0; half at 3.67 Å and half at 3.72 Å (1.7 μB on Co), +39. With each relaxed and with the full k-points, this state lies 257 meV per Co below parallel spins.", "Band gap (r²SCAN): 1.06 eV, direct, at Γ."]}, "run_times": {"this_calculation": ["VASP, r²SCAN single point, 16 runs (20 atoms): from 7.7 min (72 k-points, light settings) to 2.1 h (64 k-points, spin-polarised, light settings) on 4 vCPUs, summing to 10 h.", "VASP, r²SCAN single point, 29 runs (spin-polarised): from 3.4 min (20 atoms, 72 k-points, light settings) to 4.7 h (40 atoms, 45 k-points, light settings) on 16 vCPUs, summing to 26 h.", "The learned potential PET-OMat, finite-difference Hessian to precondition DFT's relaxation, 10 runs: from 8 s (20 atoms) to 20 s (40 atoms) on 4 vCPUs, summing to 2.1 min.", "VASP, r²SCAN relaxation, 5 runs: from 15 min (20 atoms, 96 k-points, 6 steps) to 2.7 h (40 atoms, 12 k-points, spin-polarised, 5 steps) on 16 vCPUs, summing to 6.9 h.", "VASP, r²SCAN relaxation, 5 runs (spin-polarised): from 17 min (20 atoms, 240 k-points, 2 steps) to 3.6 h (40 atoms, 54 k-points, 2 steps) on 32 vCPUs, summing to 9.1 h.", "VASP, r²SCAN single point with band energies (20 atoms, 54 k-points, bands at 104 k-points): 16 min on 16 vCPUs (AMD EPYC).", "Together these used 868 vCPU-hours."]}}